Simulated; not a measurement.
{"formula": "ScBe5", "space_group": "P6/mmm", "property": "relaxed structure and formation energy", "method": {"name": "r²SCAN", "program": "dft", "known_error": "On alloys and other crystals with few anions or none in our tests, it missed measured formation enthalpies by 0.05 eV per atom and volumes by 1.5% on average. Its competing phases and elements may have used one too. Put on one zero, their energies agreed within 0.13 meV per atom in nine of ten, but about one magnetic run in fifty ended in another state."}, "notes": ["A learned potential took the relaxation's first steps, and DFT finished it. No distortion of lower symmetry was looked for, except any that an order of spins or orbitals brings, so the crystal may be unstable against one.", "The hull is built from a list of measured and predicted phases of these elements, in the same method. Most of those were relaxed by a learned potential and then loosely by DFT, which in a few left the potential's cell as it was.", "In our tests the cohesive energies of 22 transition metals missed by 0.4 eV per atom on average, and a compound carries its elements' errors in proportion.", "The states at the Fermi level are averaged over about 0.1 eV.", "A label such as Be1 counts that element's sites, in the structure's order.", "The formation energy is relative to hcp Sc (ferromagnetic in r²SCAN, unlike the real metal; the moments lower it by about 40 meV per atom) and hcp Be.", "Our list of phases has no other structure of this formula, so none was compared."], "values": {"formation_energy_eV_per_atom": -0.209, "energy_above_hull_meV_per_atom": 0, "cohesive_energy_eV_per_atom": 4.05, "band_gap_eV": 0.0, "states_at_fermi_level_per_eV_per_atom": 0.24, "unenhanced_sommerfeld_coefficient_mJ_per_K2_per_mol_of_atoms": 0.56, "density_g_per_cm3": 2.39, "volume_Å3_per_atom": 10.41, "magnetic_order": "none", "dimensions_of_bonding": 3, "is_polar": false, "nearest_neighbours_Å": {"Be–Be": 2.19, "Sc–Be": 2.62}, "neighbours": {"Sc": "18 Be (6 at 2.62 and 12 at 2.87 Å) and 2 Sc at 3.51 Å", "Be1": "9 Be (6 at 2.19 and 3 at 2.62 Å) and 3 Sc at 2.62 Å", "Be2": "8 Be (4 at 2.19 and 4 at 2.27 Å) and 4 Sc at 2.87 Å [icosahedron]"}, "lowest_mixture_of_other_formulas": [{"formula": "Sc2Be17", "space_group": "P6_3/mmc", "share_of_atoms": 0.931, "formation_energy_eV_per_atom": -0.185, "structure_is_from": "the Materials Project"}, {"formula": "Sc", "share_of_atoms": 0.069}], "energy_above_that_mixture_meV_per_atom": -36}, "measured": ["Measured: density 2.381 g/cm³ (X-ray density)."], "structure": {"cell": {"a": 4.533, "c": 3.508}, "sites": [["Sc", "1a", 0, 0, 0], ["Be", "2c", "1/3", "2/3", 0], ["Be", "3g", 0.5, 0, 0.5]], "relaxed_in": "r²SCAN", "before_relaxation": {"source": "a calculated one from the Materials Project", "space_group": "P6/mmm", "cell": {"a": 4.537, "c": 3.53}, "sites": [["Sc", "1a", 0, 0, 0], ["Be", "2c", "1/3", "2/3", 0], ["Be", "3g", 0.5, 0, 0.5]]}}, "notes_on_the_results": {"notes": ["The relaxed crystal is itself among the listed phases, one from the Materials Project, and the Materials Project or the COD lists a sample in its space group.", "No lower state came from starting with parallel or opposed spins."]}, "run_times": {"relaxation_and_ground_state": ["r²SCAN single point, 8 runs: from 4 s (6 atoms, 640 k-points, light settings) to 11 s (12 atoms, 320 k-points, spin-polarised, light settings) on 4 vCPUs (AMD EPYC), summing to 52 s.", "r²SCAN single point (12 atoms, 384 k-points, spin-polarised, light settings): 6 s on 16 vCPUs (AMD EPYC).", "r²SCAN relaxation, 2 runs (6 atoms): 7 s (1,694 k-points, 4 steps) and 8 s (704 k-points, 6 steps) on 4 vCPUs (AMD EPYC).", "r²SCAN single point with band energies (6 atoms, 891 k-points, bands at 290 k-points): 6 s on 4 vCPUs (AMD EPYC).", "Together these used 6.5 vCPU-minutes."]}}